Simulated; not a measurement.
{"formula": "TiIrAl", "space_group": "P-62m", "property": "electric field gradients and quadrupole couplings", "method": {"name": "r²SCAN", "program": "dft", "known_error": "These runs use's own PAW data, which differ from the ground state's."}, "notes": ["The gradients are for atoms at rest. Vzz is the tensor's principal value of largest size. A coupling is the size of eQVzz/h, for the isotope's tabulated quadrupole moment Q (Stone, IAEA, INDC(NDS)-0833, 2021). A site's number counts its element's sites in the structure's order.", "Spin–orbit coupling is left out, which can move the gradients at and beside Ir. In our tests it moved some heavy elements' by next to nothing, and Bi's in Bi₂Se₃ by over half."], "caution": "Some of these results are doubtful; see the notes after them.", "values": {"sites": {"Ti": {"Vzz_1e21_V_per_m2": 1.92, "asymmetry": 0.93, "isotope": "49Ti", "quadrupole_coupling_size_MHz": 11.5, "highest_NQR_line_MHz": 2.23}, "Ir1": {"Vzz_1e21_V_per_m2": 32.1, "asymmetry": 0.0, "Vzz_axis": "along c", "isotope": "191Ir", "quadrupole_coupling_size_MHz": 632, "highest_NQR_line_MHz": 316}, "Ir2": {"Vzz_1e21_V_per_m2": 25.0, "asymmetry": 0.0, "Vzz_axis": "along c", "isotope": "191Ir", "quadrupole_coupling_size_MHz": 492, "highest_NQR_line_MHz": 246}, "Al": {"Vzz_1e21_V_per_m2": 2.34, "asymmetry": 0.36, "isotope": "27Al", "quadrupole_coupling_size_MHz": 8.29, "highest_NQR_line_MHz": 2.43}}}, "structure": {"cell": {"a": 7.25, "c": 2.983}, "sites": [["Ti", "3f", 0.3842, 0, 0], ["Ir", "1a", 0, 0, 0], ["Ir", "2d", "1/3", "2/3", 0.5], ["Al", "3g", 0.7163, 0, 0.5]], "relaxed_in": "r²SCAN", "starting_structure": "a calculated one from the Open Quantum Materials Database"}, "ground_state": {"method": "r²SCAN", "program": "dft", "energy_above_hull_meV_per_atom": 17, "magnetic_order": "none"}, "notes_on_the_results": {"notes": ["By Löwdin's projections in the DFT code, Ir1's d orbitals hold 8.11 electrons, and dxy + dx²−y² − (dxz + dyz)/2 − dz² is +0.12, with z along the axis of Vzz; Ir2's d orbitals hold 8.00 electrons, and dxy + dx²−y² − (dxz + dyz)/2 − dz² is +0.09, with z along the axis of Vzz. These counts move charge from anions to cations, so they compare only between sites with like neighbours, and to about 0.03 electron. A positive imbalance makes Vzz more positive, but uneven p orbitals, which aren't counted, often outweigh it.", "The gradient at Ir1 and Ir2 is less sure than the known error says.", "At Ti and Al, a coarser mesh of k-points may change the gradient by up to a quarter, or by 0.04 × 10²¹ V/m² where it is small.", "Where the asymmetry is near 1, Vzz's sign and axis say little."]}, "run_times": {"this_property": ["r²SCAN single point with electric field gradients (9 atoms, 3,888 k-points): 2.2 min on 4 vCPUs (Intel Xeon).", "r²SCAN single point with electric field gradients on a coarser k-mesh as a check (9 atoms, 1,701 k-points): 85 s on 4 vCPUs (Intel Xeon).", "r²SCAN single point (9 atoms, 833 k-points): 24 s on 4 vCPUs (AMD EPYC).", "Together these used 16 vCPU-minutes."]}}